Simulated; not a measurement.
{"formula": "C34H28N4", "space_group": "C2/m", "property": "relaxed structure and formation energy", "method": {"name": "r²SCAN+rVV10", "program": "dft", "known_error": "On molecular and organic crystals with hydrogen in our tests, none with a Hubbard U, it put 14 formation energies 0.1 eV per atom below their measured enthalpies, and made volumes 5% too small, on average. Its competing phases and elements may have used any of our builds. Put on one zero, their energies agreed within 0.13 meV per atom in nine of ten, but about one magnetic run in fifty ended in another state."}, "notes": ["The hull is built from a list of measured and predicted phases of these elements, in the same method. Most of those were relaxed by a learned potential and then loosely by DFT, which in a few left the potential's cell as it was.", "The formation energy leaves out zero-point energy, which matters with so much hydrogen.", "The cohesive energy is relative to free atoms, and not to free molecules.", "An organic compound can lie far above the hull and still keep, since its bonds change only over high barriers.", "The groups are judged by their atoms' distances, and leave out bonds to metals.", "A label such as C1 counts that element's sites, in the structure's order.", "The formation energy is relative to graphite, H₂ molecules and N₂ molecules.", "Our list of phases has no other structure of this formula, so none was compared."], "caution": "Some of these results are doubtful; see the notes after them.", "structure": {"cell": {"a": 19.149, "b": 6.62, "c": 12.588, "beta": 127.31}, "sites": [["C", "4i", 0.0144, 0, 0.4031], ["C", "4i", 0.0708, 0, 0.6355], ["C", "4i", 0.0854, 0, 0.5383], ["C", "4i", 0.1245, 0, 0.2457], ["C", "4i", 0.1431, 0, 0.7736], ["C", "4i", 0.1679, 0, 0.1761], ["C", "4i", 0.1725, 0, 0.5781], ["C", "4i", 0.268, 0, 0.2763], ["C", "4i", 0.312, 0, 0.4141], ["C", "4i", 0.3177, 0, 0.2288], ["C", "4i", 0.4039, 0, 0.5048], ["C", "4i", 0.4094, 0, 0.315], ["C", "4i", 0.4497, 0, 0.6465], ["C", "4i", 0.4536, 0, 0.4553], ["C", "4i", 0.4609, 0, 0.2672], ["C", "8j", 0.138, 0.8105, 0.0879], ["H", "4i", 0.0254, 0, 0.3285], ["H", "4i", 0.0532, 0, 0.1699], ["H", "4i", 0.2759, 0, 0.4548], ["H", "4i", 0.2852, 0, 0.1222], ["H", "4i", 0.411, 0, 0.6833], ["H", "4i", 0.4266, 0, 0.16], ["H", "8j", 0.0664, 0.1895, 0.0141], ["H", "8j", 0.1426, 0.1343, 0.308], ["H", "8j", 0.1573, 0.3262, 0.1482], ["H", "8j", 0.1663, 0.1957, 0.0345], ["N", "4i", 0.2018, 0, 0.8858], ["N", "4i", 0.2435, 0, 0.6113]], "relaxed_in": "r²SCAN+rVV10", "before_relaxation": {"source": "a measured one from the Crystallography Open Database", "space_group": "C2/m", "cell": {"a": 19.531, "b": 6.837, "c": 12.88, "beta": 128.1}, "sites": [["C", "4i", 0.0127, 0, 0.4052], ["C", "4i", 0.0705, 0, 0.6333], ["C", "4i", 0.0841, 0, 0.5383], ["C", "4i", 0.1285, 0, 0.2485], ["C", "4i", 0.1435, 0, 0.7714], ["C", "4i", 0.1698, 0, 0.1789], ["C", "4i", 0.1708, 0, 0.5776], ["C", "4i", 0.2699, 0, 0.2789], ["C", "4i", 0.3146, 0, 0.4146], ["C", "4i", 0.3181, 0, 0.2324], ["C", "4i", 0.4056, 0, 0.5042], ["C", "4i", 0.409, 0, 0.3173], ["C", "4i", 0.4526, 0, 0.6447], ["C", "4i", 0.4536, 0, 0.4553], ["C", "4i", 0.4594, 0, 0.2706], ["C", "8j", 0.1398, 0.8171, 0.0924], ["H", "4i", 0.0228, 0, 0.3398], ["H", "4i", 0.065, 0, 0.182], ["H", "4i", 0.2814, 0, 0.4483], ["H", "4i", 0.293, 0, 0.143], ["H", "4i", 0.4185, 0, 0.678], ["H", "4i", 0.4276, 0, 0.1746], ["H", "8j", 0.0747, 0.185, 0.0267], ["H", "8j", 0.1456, 0.125, 0.3007], ["H", "8j", 0.1565, 0.306, 0.1467], ["H", "8j", 0.1665, 0.187, 0.044], ["N", "4i", 0.2005, 0, 0.8813], ["N", "4i", 0.2392, 0, 0.607]]}}, "values": {"formation_energy_eV_per_atom": 0.022, "energy_above_hull_meV_per_atom": 189, "cohesive_energy_eV_per_atom": 5.23, "band_gap_eV": 1.03, "gap_is_direct": true, "least_direct_gap_eV": 1.03, "density_g_per_cm3": 1.29, "volume_Å3_per_atom": 9.61, "magnetic_order": "none", "covalent_groups_of_non_metals_per_formula_unit": {"C10H2N4": 1, "C24H26": 1}, "dimensions_of_bonding": 0, "is_polar": false, "nearest_neighbours_Å": {"C–H": 1.08, "C–N": 1.15, "C–C": 1.36}, "neighbours": {"C1, C9, C10, C13 and C15": "1 H at 1.08 to 1.09 Å and 2 C at 1.36 to 1.43 Å (C–C–C 120 to 122°)", "C2, C3, C11, C12 and C14": "3 C at 1.39 to 1.43 Å", "C4 and C16": "3 H at 1.09 Å and 1 C at 1.53 to 1.54 Å", "C5 and C7": "1 N at 1.15 to 1.16 Å and 1 C at 1.42 Å (N–C–C 180°)", "C6": "4 C (2 at 1.53 and 2 at 1.54 Å)", "C8": "3 C (1 at 1.39, 1 at 1.40 and 1 at 1.53 Å)", "H1, H2, H3, H4, H5, H6, H7, H8, H9 and H10": "1 C at 1.08 to 1.09 Å", "N1 and N2": "1 C at 1.15 to 1.16 Å"}, "lowest_mixture_of_other_formulas": [{"formula": "C", "share_of_atoms": 0.455}, {"formula": "CH4", "space_group": "I-43m", "share_of_atoms": 0.303, "formation_energy_eV_per_atom": -0.258, "structure_is_from": "the Materials Project"}, {"formula": "NH3", "space_group": "P2_13", "share_of_atoms": 0.242, "formation_energy_eV_per_atom": -0.365, "structure_is_from": "the Materials Project"}], "energy_above_that_mixture_meV_per_atom": 189}, "measured": ["Measured at an unlisted temperature: a = 19.531 Å, b = 6.837 Å, c = 12.880 Å and β = 128.10° (Mandal et al., CrystEngComm, 2019; COD 7232114). The relaxed volume is 6.2% smaller. In the measured cell, the relaxed fractional coordinates put every atom but H within 0.08 Å of its measured place, and every H within 0.22 Å. A measured place of H is often rough, above all where it was found with X-rays, which hardly see H and put it too near the atom that it is bonded to.", "Measured: volume 10.25 Å³/atom (296 K, diffraction)."], "notes_on_the_results": {"notes": ["DFT reaches this structure both by itself and after a learned potential has taken the relaxation's first steps. No distortion of lower symmetry was looked for, except any that an order of spins or orbitals brings, so the crystal may be unstable against one.", "Its volume ends 6% smaller than in the measured structure from which it began. The calculation leaves out thermal and zero-point expansion.", "The strongest bonds, judged by their lengths, form separate C₂₄H₂₆ and C₁₀H₂N₄ groups, and the shortest contact between those is H–H at 2.30 Å. That joins two of one kind of part, and not parts of different kinds. Between atoms other than H it is C–C at 3.32 Å.", "No moments survive from a start with parallel spins.", "The band gap is direct, at the zone-boundary point k = (1, 0, 0). The valence bands are as high at the zone-boundary point k = (1, 0, −0.5), to within 0.01 eV. The conduction bands are as low at a point near k = (1, 0.22, 0), to within 0.01 eV. Here k is in the reciprocal axes of the conventional cell.", "In our tests on crystals of molecules, so narrow a gap in r²SCAN+rVV10 was typically 25 to 40% narrower than HSE06's, which may itself be too narrow."]}, "run_times": {"relaxation_and_ground_state": ["The learned potential PET-MAD, first guess at the structure, which DFT may not use (66 atoms): 48 s on 4 vCPUs (AMD EPYC).", "r²SCAN+rVV10 single point, 2 runs (66 atoms, 24 k-points, spin-polarised): 18 to 26 s each on 16 vCPUs (Intel Xeon).", "r²SCAN+rVV10 relaxation, 4 runs (66 atoms): from 12 s (36 k-points, 2 steps) to 62 s (36 k-points, 11 steps) on 16 vCPUs, summing to 1.9 min.", "r²SCAN+rVV10 single point with band energies, 2 runs (66 atoms, 24 k-points): 14 s (bands at 30 k-points) and 19 s (bands at 63 k-points) on 16 vCPUs.", "Together these used 53 vCPU-minutes."]}}